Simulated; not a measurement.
{"formula": "TiVMoO6", "space_group": "P4_2nm", "property": "electronic permittivity and Born charges", "method": {"name": "HSE06 perturbation theory, with the ions held, on the structure from r²SCAN+U (U = 1.4 eV on Ti, 1 eV on V and 2.7 eV on Mo), in its magnetic order", "program": "dft", "known_error": "In our tests of HSE06 on 15 magnetic insulators, beside four in which it gave no value or didn't finish, the electronic permittivity was typically 6% from the measured one, and no crystal's mean error was much over 10%, except in two compounds of Eu, whose values were 20 and 51% too high, but no tested crystal had a moment on a 4d or 5d metal."}, "notes": ["The indices and the reflectance, at normal incidence, hold well below the gap and above the vibrations, and the polarisability is by Clausius and Mossotti's relation. A single permittivity is a mean over directions, and the single index and the reflectance follow from the mean electronic permittivity. The principal indices are listed lowest first, and the birefringence is their spread.", "Tensors have x along a and y in the plane of a and b, and a Born tensor is that of the atom at its site's listed position, with a row for each direction of the field. An element's sites are numbered in the structure's order.", "The remaining notes are on the crystal's structure and ground state.", "The gap in r²SCAN+U may be too narrow, but a U on Mo or W can also open a gap in a crystal that is really a metal.", "r²SCAN+U can choose the wrong magnetic order, or give one to a crystal that really has none."], "caution": "Some of these results are doubtful; see the notes after them.", "structure": {"cell": {"a": 4.593, "c": 9.11}, "sites": [["Ti", "2a", 0, 0, 0], ["V", "2a", 0, 0, 0.3391], ["Mo", "2a", 0, 0, 0.6692], ["O", "4c", 0.1965, 0.1965, 0.8437], ["O", "4c", 0.2014, 0.2014, 0.5073], ["O", "4c", 0.2053, 0.2053, 0.1731]], "relaxed_in": "r²SCAN+U (U = 1.4 eV on Ti, 1 eV on V and 2.7 eV on Mo)", "starting_structure": "a calculated one from the Alexandria database"}, "values": {"electronic_permittivity": 6.86, "refractive_index": 2.62, "principal_refractive_indices": [2.6, 2.629, 2.629], "birefringence": 0.029, "reflectance_below_the_gap": 0.2, "electronic_polarisability_Å3_per_formula_unit": 15.2, "electronic_permittivity_tensor": [[6.91, 0, 0], [0, 6.91, 0], [0, 0, 6.76]], "born_charges_e": [{"site": "Ti", "mean": 6.49, "tensor": [[6.41, -0.67, 0], [-0.67, 6.41, 0], [0, 0, 6.67]]}, {"site": "V", "mean": 3.96, "tensor": [[4.19, -0.88, 0], [-0.88, 4.19, 0], [0, 0, 3.51]]}, {"site": "Mo", "mean": 7.68, "tensor": [[7.78, -2.09, 0], [-2.09, 7.78, 0], [0, 0, 7.48]]}, {"site": "O1", "mean": -2.88, "tensor": [[-2.62, -1.28, 0.03], [-1.28, -2.62, 0.03], [-0.16, -0.16, -3.38]]}, {"site": "O2", "mean": -2.94, "tensor": [[-2.94, -1.54, 0.81], [-1.54, -2.94, 0.81], [0.69, 0.69, -2.94]]}, {"site": "O3", "mean": -3.25, "tensor": [[-3.62, -2.42, -0.25], [-2.42, -3.62, -0.25], [-0.07, -0.07, -2.51]]}]}, "ground_state": {"method": "r²SCAN+U", "program": "dft", "energy_above_hull_meV_per_atom": 29, "magnetic_order": "antiferromagnetic"}, "notes_on_the_results": {"notes": ["Where the gap without exact exchange is narrow or closed, as it is here, HSE06's electronic permittivity can be far off.", "The structure's stability wasn't tested in HSE06. In r²SCAN+U a vibration at Γ is imaginary, at 247i cm⁻¹."]}, "run_times": {"this_property": ["HSE06 single point (18 atoms, 75 k-points, spin-polarised): 4.0 min on 16 vCPUs (AMD EPYC).", "HSE06 DFPT permittivity and Born charges with their ground state (18 atoms, 75 k-points, further k-points of its own for the field's response, spin-polarised): 4.4 min on 32 vCPUs (AMD EPYC).", "Together these used 3.4 vCPU-hours."]}}